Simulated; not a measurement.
{"property": "core-level binding energies and their shifts (XPS)", "surface": "bare Cu(100)", "species": "SiMe3(NMe2) ((dimethylamino)trimethylsilane), adsorbed whole. Its N is bonded to 1 Cu of the surface.", "structure_from": "r²SCAN+rVV10 in our DFT code relaxed it, after a search with a learned potential. It's the lowest structure found in which the adsorbate stays whole, and its reactions, which may lead lower, weren't searched for. In that functional it lies at -1.08 eV from the clean slab and the free adsorbate.", "series": ["Core levels after adsorption of trimethylsilyl compounds, Me3SiX, on bare Cu(100), changing the group X", "Core levels after adsorption of SiMe3(NMe2) on bare Cu, changing the face"], "slab": "The slab was cut from the bulk crystal, with 4 atomic layers. The lowest 2 are held at the bulk's places. Here its cell has 64 Cu, Si, 5 C, 15 H and N in all, on 1.01 nm², which makes 0.99 of the added species per nm².", "definition": "A binding energy is the energy that takes one electron out of that atom's core shell, with the other electrons relaxed and the nuclei held, as in the main line of an X-ray photoelectron spectrum (XPS). It counts from the Fermi level. For a shift from a gas, the clean face's work function is added. A shift is this line less the other, so that a positive one is a higher binding energy. Its initial-state part is the change in the depth of the shell's Kohn–Sham level without a hole, and its final-state part is the rest, which is negative where the hole is better screened. Satellites, multiplets and vibrations are left out.", "method": "Plane-wave PAW DFT in VASP 6.6.1, in r²SCAN, RPBE and PBEsol, all on that one structure, with a cutoff of 450 eV, real-space projectors, Gaussian smearing of 0.15 eV, a shifted 4×4 mesh, and the Coulomb kernel cut off across the vacuum. The PAW files are Cu, Si_GW, C, H and N_GW. Each energy is the difference of two self-consistent total energies, with and without the hole (ΔSCF). The hole is spherical and has no spin, and the rest of the core is frozen. The runs have no spin. The electron goes to the Fermi level. Our own classical correction, for a charge and its mirror image with the calculated dipole, takes out the repulsion of the hole's periodic images. Charges are Bader's, from critic2, and count the hole's own. They're only a rough guide to a shift, since a hole makes its atom's basin swell, and the border between two atoms of one element moves easily. So a species' gain of Bader electrons overstates what the hole draws from the slab, most of all where its atom is bonded to the surface. A bond here is a distance within about 0.4 Å of the sum of two covalent radii.", "scale": "The calculation gives only differences, so each functional is made to match one measured line of each element, which no shift depends on: Si 2p3/2 at 107.1 eV in SiH4 gas (our estimate from the 107.3 eV that Ozaki et al., 2016 give for Si 2p, which we take for the doublet's centre); N 1s at 405.52 eV in NH3 gas (as given by Jana and Herbert, 2023); C 1s at 290.84 eV in CH4 gas (as given by Wang and Chong, 2025); Cu 2p3/2 at 932.7 eV from the Fermi level in copper (as given by the X-Ray Data Booklet).", "known_errors": "Our lab check was on faces of metals, clean and with atoms or small molecules. r²SCAN missed 19 measured shifts of the substrate's own top atoms by 0.07 eV on average, or 20% of their mean size (RPBE by 0.06 eV and PBEsol by 0.06 eV), and by 0.1 at most, and had the right sign in 15 of the 15 of 0.2 eV or more. It missed 34 binding energies by 0.20 eV on average, or 0.05% (RPBE by 0.26 eV and PBEsol by 0.27 eV), and by 0.7 at most. In a change of those from one species or surface to another it missed by 0.29 eV, or 23% of the changes' mean size. That met our own marks. It had no case like this one, with such a species on this sort of substrate, so these values' errors may be larger. On the molecules by which we chose the PAW files, r²SCAN's shifts differed on average from those of all-electron PySCF, whose whole core relaxes, by 0.18 eV for Si (7%; 6 molecules; 0.11 eV in the final-state part alone), 0.04 eV for N (1%; 8 molecules; 0.02 eV in the final-state part alone), 0.05 eV for C (1%; 10 molecules; 0.03 eV in the final-state part alone) and 0.09 eV for Cu (16%; 3 molecules; 0.10 eV in the final-state part alone). In tests on Al, Cu or Ru, a line moved by 0.02 eV on average and 0.07 at most with the holes twice as far apart, at the same coverage (6 holes, in PBEsol); by 0.01 eV on average and 0.02 at most with a finer k-mesh (6 holes, in PBEsol); by 0.04 eV on average and 0.14 at most with a cutoff of 600 eV and exact projectors (6 holes, in r²SCAN). At the top of a tall species the holes' distance moved one by 0.11 eV. No thicker slab of a metal was tested. No shift of a surface species from a free molecule was checked against measurements, and such a one also has the error of the face's vacuum level. The lines are for this coverage, and include the field of the species in the other cells. In three PBEsol tests outside metals, a quarter of the coverage moved a line by 0.14 to 0.37 eV, or 14 to 27% of the species' change to the vacuum level. A line also depends on its structure: bonds 0.02 Å shorter moved one molecule's Hf 4f by 0.22 eV.", "substrate": {"about": "Its own lines are of a hole in a supercell of 64 atoms of the bulk crystal, at the slab's calculated lattice. The scales' crystals have lattices of their own, so even a pure metal's line can differ a little from the one that sets its scale.", "binding_energy_eV": {"Cu 2p3/2": {"r²SCAN": 932.8, "RPBE": 932.81, "PBEsol": 932.81}}, "clean_face's_work_function_eV": {"r²SCAN": 4.59, "RPBE": 4.37, "PBEsol": 4.68}, "work_function_with_the_species_in_r²SCAN_eV": 3.38}, "lines": [{"line": "Si 2p3/2", "atom": "Si1", "which_is": "Si in SiMe3(NMe2), bonded to N and 3 C", "atoms_like_it_with_itself": 1, "bond_lengths_ang": {"N": [1.8], "C": [1.86, 1.86, 1.88]}, "height_over_the_clean_face's_outermost_heavy_atom_ang": 3.5, "doubt": "With a hole in every cell the work function is under 2 eV, so the species probably draws too many electrons. In one such test, putting the holes twice as far apart cut those by 30%, and the line by 0.11 eV.", "binding_energy_eV": {"r²SCAN": 101.25, "RPBE": 101.22, "PBEsol": 101.1}, "shifts": [{"from": "free SiMe3(NMe2)'s Si bonded to N and 3 C", "eV": {"r²SCAN": -0.02, "RPBE": -0.19, "PBEsol": -0.08}, "initial-state_part_in_r²SCAN_eV": 1.62, "final-state_part_in_r²SCAN_eV": -1.64}], "in_r²SCAN": {"bader_charge_without_and_with_the_hole_e": [2.86, 2.07], "species'_gain_of_bader_electrons_with_the_hole": 0.35, "correction_for_the_hole's_images_already_included_eV": -0.16}}, {"line": "N 1s", "atom": "N2", "which_is": "N in SiMe3(NMe2), bonded to 2 C and Si, and to Cu of the surface", "atoms_like_it_with_itself": 1, "bond_lengths_ang": {"C": [1.48, 1.48], "Si": [1.8], "surface Cu": [2.27]}, "height_over_the_clean_face's_outermost_heavy_atom_ang": 2.5, "doubt": "With a hole in every cell the work function is under 2 eV, so the species probably draws too many electrons. In one such test, putting the holes twice as far apart cut those by 30%, and the line by 0.11 eV.", "binding_energy_eV": {"r²SCAN": 399.27, "RPBE": 399.28, "PBEsol": 399.31}, "shifts": [{"from": "free SiMe3(NMe2)'s N bonded to 2 C and Si", "eV": {"r²SCAN": 0.12, "RPBE": -0.04, "PBEsol": 0.1}, "initial-state_part_in_r²SCAN_eV": 2.4, "final-state_part_in_r²SCAN_eV": -2.28}], "in_r²SCAN": {"bader_charge_without_and_with_the_hole_e": [-1.44, -1.29], "species'_gain_of_bader_electrons_with_the_hole": 0.36, "correction_for_the_hole's_images_already_included_eV": -0.08}}, {"line": "C 1s", "atom": "C3", "which_is": "C in SiMe3(NMe2), bonded to 3 H and N", "atoms_like_it_with_itself": 2, "bond_lengths_ang": {"H": [1.09, 1.1, 1.1], "N": [1.48]}, "height_over_the_clean_face's_outermost_heavy_atom_ang": 2.8, "binding_energy_eV": {"r²SCAN": 285.75, "RPBE": 285.71, "PBEsol": 285.6}, "shifts": [{"from": "free SiMe3(NMe2)'s C bonded to 3 H and N", "eV": {"r²SCAN": -0.82, "RPBE": -1.0, "PBEsol": -0.86}, "initial-state_part_in_r²SCAN_eV": 1.49, "final-state_part_in_r²SCAN_eV": -2.31}], "in_r²SCAN": {"bader_charge_without_and_with_the_hole_e": [0.24, -0.82], "species'_gain_of_bader_electrons_with_the_hole": 0.38, "correction_for_the_hole's_images_already_included_eV": -0.06}}, {"line": "C 1s", "atom": "C4", "which_is": "C in SiMe3(NMe2), bonded to 3 H and Si", "atoms_like_it_with_itself": 3, "bond_lengths_ang": {"H": [1.09, 1.09, 1.1], "Si": [1.86]}, "height_over_the_clean_face's_outermost_heavy_atom_ang": 3.3, "doubt": "With a hole in every cell the work function is under 2 eV, so the species probably draws too many electrons. In one such test, putting the holes twice as far apart cut those by 30%, and the line by 0.11 eV.", "binding_energy_eV": {"r²SCAN": 284.44, "RPBE": 284.47, "PBEsol": 284.36}, "shifts": [{"from": "free SiMe3(NMe2)'s C bonded to 3 H and Si", "eV": {"r²SCAN": -0.65, "RPBE": -0.81, "PBEsol": -0.7}, "initial-state_part_in_r²SCAN_eV": 1.33, "final-state_part_in_r²SCAN_eV": -1.98}], "in_r²SCAN": {"bader_charge_without_and_with_the_hole_e": [-0.73, -1.46], "species'_gain_of_bader_electrons_with_the_hole": 0.36, "range_of_the_like_atoms'_initial-state_shifts_from_this_one_eV": [0.0, 0.09], "correction_for_the_hole's_images_already_included_eV": -0.11}}, {"line": "Cu 2p3/2", "atom": "Cu5", "which_is": "surface Cu bonded to 8 Cu, and to N of the species", "atoms_like_it_with_itself": 1, "bond_lengths_ang": {"Cu": "2.54 to 2.65", "species N": [2.27]}, "height_over_the_clean_face's_outermost_heavy_atom_ang": 0.3, "binding_energy_eV": {"r²SCAN": 932.33, "RPBE": 932.32, "PBEsol": 932.31}, "shifts": [{"from": "the substrate's own line", "eV": {"r²SCAN": -0.48, "RPBE": -0.49, "PBEsol": -0.5}, "initial-state_part_in_r²SCAN_eV": -0.68, "final-state_part_in_r²SCAN_eV": 0.2}], "in_r²SCAN": {"bader_charge_without_and_with_the_hole_e": [0.16, 0.64], "correction_for_the_hole's_images_already_included_eV": 0.0}}], "agreement_of_the_functionals": {"shifts_whose_sign_they_agree_on": 3, "shifts_whose_sign_they_disagree_on": 0, "other_shifts_within_0.1_eV_of_zero_in_one_or_more": 2, "their_mean_span": "0.14 eV, or 34% of the shifts' mean size"}, "clean_face's_top_atoms'_binding_energies_in_r²SCAN_eV": ["Cu bonded to 8 Cu, 0.0 Å deep: 932.43", "Cu bonded to 12 Cu, 1.7 Å deep: 932.76"], "structure": {"about": "In Å, with z along the outward normal. The atoms with lines are numbered, and the rest of the species and the slab's nearest atoms follow.", "cell_ang": [[10.07, 0.0, 0.0], [0.0, 10.07, 0.0], [0.0, 0.0, 22.0]], "atoms": ["Si1 0.00 0.00 0.00", "N2 1.00 1.11 -1.01", "C3 2.44 0.92 -0.70", "C4 -1.80 0.43 -0.22", "Cu5 0.81 0.86 -3.26", "H -2.10 0.44 -1.28", "H -2.41 -0.34 0.26", "H -2.06 1.39 0.22", "C 0.35 -1.78 -0.42", "H -0.06 -2.42 0.37", "H 1.42 -2.00 -0.51", "H -0.13 -2.08 -1.36", "C 0.46 0.26 1.80", "H 1.46 -0.10 2.03", "H -0.24 -0.32 2.42", "H 0.39 1.30 2.12", "C 0.66 2.51 -0.72", "H -0.38 2.71 -0.98", "H 1.30 3.18 -1.32", "H 0.82 2.76 0.34", "H 2.74 -0.11 -0.90", "H 2.66 1.17 0.35", "H 3.04 1.59 -1.33", "Cu 0.83 3.44 -3.53", "Cu -1.72 0.89 -3.52", "Cu 3.38 0.89 -3.53", "Cu 0.83 -1.66 -3.52", "Cu -0.41 -0.35 -5.21", "Cu 2.07 -0.35 -5.21", "Cu -0.41 2.13 -5.21", "Cu 2.07 2.12 -5.21", "Cu -1.70 -1.63 -3.54", "Cu 3.36 3.42 -3.53", "Cu -1.70 3.41 -3.53", "Cu 3.35 -1.63 -3.52", "Cu 5.87 0.89 -3.53", "Cu 0.83 5.92 -3.53", "Cu -1.69 5.92 -3.52"]}, "run_times": ["the ground state of a slab in VASP, in PBEsol and then RPBE and then r²SCAN (86 atoms): 3,133 s on 16 vCPUs (AMD EPYC).", "a core hole of a slab in VASP, in PBEsol and then RPBE and then r²SCAN, 5 runs (86 atoms): 1,702 to 4,459 s each on 16 vCPUs (AMD EPYC, Intel Xeon)."]}